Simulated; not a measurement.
{"formula": "AlAs", "crystal": "AlAs", "space_group": "F-43m", "property": "the lattice thermal conductivity of a pure crystal", "method": {"programs": "VASP 6.6.1 for the forces, phono3py 4.13 for three-phonon scattering and the Boltzmann equation, FourPhonon 1.3 for four-phonon scattering, and our own scripts for the sum over the three lowest branches, isotope scattering (by Tamura's formula), relaxations and force constants", "steps": ["The pure crystal was relaxed in each method, at 0 K and with no thermal expansion. HSE06's was relaxed in r²SCAN with the hybrid's change in the forces and stress added, as found in a supercell of 64 atoms.", "Its harmonic force constants come from moving each atom by ±0.02 Å, in r²SCAN in a supercell of 216 atoms. HSE06's and PBEsol's are those, plus the method's own difference from r²SCAN in 64 atoms. Each supercell has one k-point, away from Γ, and a cutoff of 420 eV. The dipoles' long-range part has VASP's Born charges in PBEsol, and the electronic permittivity in r²SCAN from our DFT code. It's multiplied by 0.99 in HSE06 and 0.89 in PBEsol, as fitted to their distant force constants.", "Its third- and fourth-order constants were fitted to the forces in small, randomly shaken supercells, in r²SCAN and in PBEsol. HSE06 has no fit of its own. It takes r²SCAN's, with the third order multiplied by 1.01, the ratio of the two methods' cubic forces in one shaken supercell.", "The conductivity is the lattice's alone, with three-phonon, four-phonon and natural isotope scattering, and is a mean over directions unless one is named. Relaxation times were summed over a mesh of 29,791 wavevectors, except in the three lowest branches, which our own script summed over 6,000 distinct ones that crowd towards Γ. There the three- and four-phonon rates are interpolated, with the three-phonon ones near Γ calculated on meshes two and four times as fine. For longer waves than were calculated, both are taken to fall as the square of the frequency. What the full solution of the Boltzmann equation adds to the relaxation times' result was taken from a mesh of 9,261 wavevectors, and the tunnelling between branches was added."], "known_error": "Against measurements on 12 pure diamond, zincblende and wurtzite crystals at 300 K, the conductivity is typically off by 6% in r²SCAN, 7% in HSE06 and 8% in PBEsol, and ten are within 20% in every method. CdTe and ZnTe are 22 to 64% too high, though those samples conduct about a quarter less than handbooks give. No oxide, and no other structure, was among them. "}, "results": {"r²SCAN": {"mean_conductivity_W_per_m_K": {"200 K": 173, "300 K": 99.9, "400 K": 68.4, "600 K": 39.9}, "at_300_K_W_per_m_K": {"with no isotope scattering": 99.9, "with boundaries that limit free paths to 20 nm": 9.52, "with boundaries that limit free paths to 100 nm": 27.6, "with boundaries that limit free paths to 1000 nm": 68.7}, "below_which_10_50_and_90_percent_of_the_heat_is_carried_by_relaxation_times_at_300_K": {"frequency_THz": [0.93, 2.5, 3.7], "free_path_nm": [76, 350]}, "highest_phonon_THz": 11.9, "the_three_speeds_of_sound_averaged_over_directions_km_per_s": [3.29, 3.81, 6.11]}, "HSE06": {"mean_conductivity_W_per_m_K": {"200 K": 173, "300 K": 99.6, "400 K": 68.3, "600 K": 40.2}, "at_300_K_W_per_m_K": {"with no isotope scattering": 99.6, "with boundaries that limit free paths to 20 nm": 9.58, "with boundaries that limit free paths to 100 nm": 27.6, "with boundaries that limit free paths to 1000 nm": 68.2}, "below_which_10_50_and_90_percent_of_the_heat_is_carried_by_relaxation_times_at_300_K": {"frequency_THz": [0.95, 2.5, 3.8], "free_path_nm": [76, 360]}, "highest_phonon_THz": 12.0, "the_three_speeds_of_sound_averaged_over_directions_km_per_s": [3.28, 3.79, 6.1]}, "PBEsol": {"mean_conductivity_W_per_m_K": {"200 K": 122, "300 K": 70.6, "400 K": 48.3, "600 K": 28.2}, "at_300_K_W_per_m_K": {"with no isotope scattering": 70.6, "with boundaries that limit free paths to 20 nm": 8.2, "with boundaries that limit free paths to 100 nm": 21.5, "with boundaries that limit free paths to 1000 nm": 47.8}, "below_which_10_50_and_90_percent_of_the_heat_is_carried_by_relaxation_times_at_300_K": {"frequency_THz": [0.76, 2.1, 3.6], "free_path_nm": [51, 310]}, "highest_phonon_THz": 11.7, "the_three_speeds_of_sound_averaged_over_directions_km_per_s": [3.04, 3.55, 5.84]}}, "structure": {"cell_in_Å": {"r²SCAN": {"a": 5.677}, "HSE06": {"a": 5.676}, "PBEsol": {"a": 5.682}}, "sites_in_r²SCAN": [["Al", "4a", 0.0, 0.0, 0.0], ["As", "4c", 0.25, 0.25, 0.25]], "starting_structure": "a measured one from the Crystallography Open Database"}, "run_times": ["r²SCAN relaxation of the host in VASP (2 atoms): 54 s on 16 vCPUs (AMD EPYC).", "r²SCAN single point of the host's supercell in VASP, 10 runs (64 to 216 atoms): 33 to 571 s each on 32 vCPUs (AMD EPYC, Intel Xeon).", "r²SCAN force constants of the host in VASP, 2 runs (216 atoms): 950 to 1,129 s each on 32 vCPUs (AMD EPYC, Intel Xeon).", "the choice of shaken supercells: 1 s on 4 vCPUs (Intel Xeon).", "r²SCAN forces in a shaken supercell of the host in VASP, 38 runs (16 to 32 atoms): 51 to 343 s each on 16 vCPUs (AMD EPYC, Intel Xeon).", "PBEsol relaxation of the host in VASP (2 atoms): 69 s on 16 vCPUs (AMD EPYC).", "PBEsol Born charges of the host in VASP (2 atoms): 105 s on 32 vCPUs (AMD EPYC).", "the fit of the host's anharmonic force constants, 2 runs: 5 s each on 16 vCPUs (AMD EPYC).", "three-phonon and isotope scattering in phono3py, 3 runs: 541 to 636 s each on 16 vCPUs (AMD EPYC, Intel Xeon).", "four-phonon scattering in FourPhonon, 12 runs: 16 to 29 s each on 16 vCPUs (AMD EPYC, Intel Xeon).", "three-phonon scattering near Γ, on finer meshes, in phono3py, 9 runs: 74 to 206 s each on 16 vCPUs (AMD EPYC, Intel Xeon).", "the pure crystal's Boltzmann equation in phono3py, 3 runs: 172 to 193 s each on 16 vCPUs (AMD EPYC).", "HSE06 single point of the host's supercell in VASP, 7 runs (64 atoms): 97 to 119 s each on 32 vCPUs (AMD EPYC, Intel Xeon).", "r²SCAN relaxation of the host, with the hybrid's change in its forces and stress added, in VASP, 2 runs (2 atoms): 38 to 64 s each on 16 vCPUs (AMD EPYC, Intel Xeon).", "HSE06 force constants of the host in VASP, 2 runs (64 atoms): 395 to 465 s each on 32 vCPUs (AMD EPYC).", "r²SCAN force constants of the host in VASP, 2 runs (64 atoms): 206 to 251 s each on 16 vCPUs (AMD EPYC).", "PBEsol single point of the host's supercell in VASP, 3 runs (64 atoms): 18 to 23 s each on 32 vCPUs (AMD EPYC, Intel Xeon).", "PBEsol force constants of the host in VASP, 2 runs (64 atoms): 96 to 97 s each on 16 vCPUs (AMD EPYC).", "PBEsol forces in a shaken supercell of the host in VASP, 38 runs (16 to 32 atoms): 24 to 208 s each on 16 vCPUs (AMD EPYC, Intel Xeon)."]}